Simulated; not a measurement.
{"formula": "TiTa4B6", "space_group": "Cmmm", "property": "orbital make-up of the electronic states", "method": {"name": "r²SCAN, with Löwdin's projections of the states", "program": "our DFT code", "known_error": "In our tests on 61 crystals, our DFT code and VASP agreed within 0.05 eV on a centre and 1 point on a share nine times in ten, but another choice of orbitals often changes a share by 10 to 60% of itself, and typically moves a centre by 0.1 eV, or by 0.3 for an early metal's d and 0.7 for a metal's p."}, "notes": ["Our DFT code projects the states on free atoms' orbitals, made orthogonal by Löwdin's method, and our own script averages over energy, so counts and shares are approximate.", "A shell's centre is the mean energy of the middle 80% of its filled states, over all its element's atoms, and its marks are the means around their 10% and 90% points. Its count includes its share of the bonds, so a formally empty shell has one too.", "Energies are from the Fermi level, and states are counted down to −17 eV. A shell may have gaps between its marks, so its centre is a mean and needn't be a level. Weight in a distant band can pull a mark far out, and the centre too.", "Densities of states are of both spins, and are converged to about 5%, except beside narrow peaks and in dips. Those at the Fermi level are averaged over about 0.1 eV, so beside a steep edge they take in its tail.", "The rest of the states lies in shells that aren't named, such as most elements' outer s, or in no orbital, as between the atoms. Most metals' empty p shells aren't projected on, so their neighbours' counts and shares take in part of that weight.", "These states are calculated without spin–orbit coupling, which would split Ta 5d."], "structure": {"cell": {"a": 3.121, "b": 22.604, "c": 3.276}, "sites": [["Ti", "2a", 0, 0, 0], ["Ta", "4i", 0, 0.3866, 0], ["Ta", "4j", 0, 0.1939, 0.5], ["B", "4i", 0, 0.2729, 0], ["B", "4j", 0, 0.0805, 0.5], ["B", "4j", 0, 0.4615, 0.5]], "relaxed_in": "r²SCAN", "starting_structure": "a calculated one from the Open Quantum Materials Database"}, "values": {"filled_shells": {"Ti 3d": {"electrons_per_atom": 2.8, "centre_eV": -3.21, "lower_mark_eV": -8.1, "upper_mark_eV": -0.9}, "Ta 5d": {"electrons_per_atom": 3.9, "centre_eV": -3.54, "lower_mark_eV": -7.8, "upper_mark_eV": -1.2}, "B 2p": {"electrons_per_atom": 2.6, "centre_eV": -5.1, "lower_mark_eV": -9.5, "upper_mark_eV": -2.5}}, "states_at_the_fermi_level_per_eV_per_atom": 0.18, "mean_states_per_eV_per_atom_in_ranges_from_the_fermi_level": {"−1.5 to 0 eV": 0.2, "−0.3 to 0 eV": 0.14, "0 to 0.3 eV": 0.22, "0 to 1.5 eV": 0.31}, "shares_at_the_fermi_level_percent": {"Ta 5d": 62, "Ti 3d": 20, "B 2p": 13, "the rest": 4}, "states_at_the_fermi_level_per_eV_per_atom_of_its_element": {"Ti 3d": 0.41, "Ta 5d": 0.32, "B 2p": 0.045}}, "ground_state": {"method": "r²SCAN", "program": "our DFT code", "energy_above_hull_meV_per_atom": 12, "magnetic_order": "none"}, "notes_on_the_results": {"notes": ["Within 1.5 eV of the Fermi level the density of states, per eV and atom and averaged over about 0.1 eV, is highest (0.41) at the upper end of that range. Within 1.5 eV of the Fermi level it is lowest (0.13) at −0.25 eV."]}, "run_times": {"this_property": ["Our DFT code, r²SCAN single point with density of states (11 atoms, 11×11×11 k-mesh, 8,820-point k-mesh for the density of states): 49 s on 16 vCPUs (AMD EPYC)."]}}